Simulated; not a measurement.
{"formula": "CoAs2Te2O10", "space_group": "P-1", "property": "relaxed structure and formation energy", "method": {"name": "r²SCAN+U (U = 2.3 eV on Co)", "program": "dft", "known_error": "On oxides and halides with a U in our tests, it missed measured formation enthalpies by 0.03 eV per atom and volumes by 1% on average. Its competing phases and elements may have used any of our builds. Put on one zero, their energies agreed within 0.13 meV per atom in nine of ten, but about one magnetic run in fifty ended in another state."}, "notes": ["A learned potential took the relaxation's first steps, and DFT finished it. No distortion of lower symmetry was looked for, except any that an order of spins or orbitals brings, so the crystal may be unstable against one.", "The values with spin–orbit coupling rest on a further run, with no atom moved and the spins started along c. All the others leave it out.", "The hull is built from a list of measured and predicted phases of these elements, in the same method. Most of those were relaxed by a learned potential and then loosely by DFT, which in a few left the potential's cell as it was.", "The energies of the metals with a U, and of O₂, F₂ and Cl₂, each have a shift that is fitted to measured formation enthalpies.", "A label such as O1 counts that element's sites, in the structure's order.", "Our list of phases has no other structure of this formula, so none was compared.", "Its gap is called direct or indirect in the zone of the magnetic cell, which is twice as large as the crystal's primitive cell and folds its bands.", "In our tests on oxides, the gap in r²SCAN with a U missed measured ones by 0.5 eV on average, and was about as often too wide as too narrow.", "r²SCAN+U can choose the wrong magnetic order, or give one to a crystal that really has none."], "caution": "Some of these results are doubtful; see the notes after them.", "structure": {"cell": {"a": 4.759, "b": 6.27, "c": 6.301, "alpha": 88.6, "beta": 68.58, "gamma": 74.76}, "sites": [["Co", "1a", 0, 0, 0], ["As", "2i", 0.3369, 0.8881, 0.3994], ["Te", "2i", 0.262, 0.4106, 0.1947], ["O", "2i", 0.0144, 0.0299, 0.3116], ["O", "2i", 0.2645, 0.62, 0.4171], ["O", "2i", 0.2899, 0.6508, 0.9597], ["O", "2i", 0.358, 0.1673, 0.8693], ["O", "2i", 0.4067, 0.1727, 0.4303]], "relaxed_in": "r²SCAN+U (U = 2.3 eV on Co)", "before_relaxation": {"source": "a calculated one from the Open Quantum Materials Database", "space_group": "P-1", "cell": {"a": 4.746, "b": 6.248, "c": 6.308, "alpha": 87.41, "beta": 68.58, "gamma": 73.92}, "sites": [["Co", "1a", 0, 0, 0], ["As", "2i", 0.3397, 0.8825, 0.3998], ["Te", "2i", 0.2498, 0.4103, 0.1928], ["O", "2i", 0.0154, 0.035, 0.308], ["O", "2i", 0.2612, 0.6135, 0.4216], ["O", "2i", 0.2914, 0.6572, 0.9576], ["O", "2i", 0.3455, 0.1755, 0.8712], ["O", "2i", 0.4002, 0.1736, 0.4284]]}}, "values": {"formation_energy_eV_per_atom": -1.264, "energy_above_hull_meV_per_atom": 62, "band_gap_eV": 2.75, "gap_is_direct": false, "least_direct_gap_eV": 2.87, "density_g_per_cm3": 6.15, "volume_Å3_per_atom": 11.22, "magnetic_order": "antiferromagnetic", "kind_of_order_is_decided_in_this_method": true, "net_moment_μB_per_formula_unit": 0.0, "formation_energy_with_spin_orbit_eV_per_atom": -1.255, "band_gap_with_spin_orbit_eV": 2.72, "dimensions_of_bonding": 3, "is_polar": false, "nearest_neighbours_Å": {"As–O": 1.75, "Te–O": 1.93, "Co–O": 2.0}, "neighbours": {"Co": "6 O (2 at 2.00, 2 at 2.13 and 2 at 2.22 Å) [CoO₆ octahedron, uneven bonds, angles 79 to 101°]", "As": "6 O at 1.75 to 1.94 Å [AsO₆ octahedron, uneven bonds, angles 77 to 99°]", "Te": "5 O at 1.93 to 2.42 Å", "O1": "2 As at 1.83 and 1.94 Å and 1 Co at 2.00 Å", "O2": "1 As at 1.80 Å and 1 Te at 1.95 Å (As–O–Te 134°)", "O3": "2 Te at 1.93 and 2.08 Å and 1 Co at 2.22 Å", "O4": "1 As at 1.75 Å, 1 Co at 2.13 Å (As–O–Co 126°) and 1 Te at 2.42 Å", "O5": "2 As at 1.87 and 1.93 Å (102° apart) and 1 Te at 2.24 Å"}, "lowest_mixture_of_other_formulas": [{"formula": "CoAs2O6", "space_group": "P-31m", "share_of_atoms": 0.6, "formation_energy_eV_per_atom": -1.44, "structure_is_from": "the Materials Project"}, {"formula": "TeO2", "space_group": "P4_32_12", "share_of_atoms": 0.4, "formation_energy_eV_per_atom": -1.155, "structure_is_from": "the Materials Project"}], "energy_above_that_mixture_meV_per_atom": 62}, "notes_on_the_results": {"notes": ["Through its 6 O, Co shares corners with 6 As and 6 Te. Through its 6 O, As shares edges with 2 As, and corners with 3 Co and 4 Te. Through its 5 O, Te shares an edge with 1 Te, and corners with 3 Co and 4 As.", "The formation energy is relative to Co's fitted energy, black As (not its usual form), trigonal Te and O₂'s fitted energy.", "Occupations of the d shells' natural orbitals, out of 1 for each spin, with U = 2.3 eV on Co: Co, majority 1.00 × 2, 0.99 × 3 and minority 0.99 × 2, 0.13, 0.08, 0.04.", "The electrons with a U may settle in several states, and this is the lowest that a search found in this cell."]}, "run_times": {"relaxation_and_ground_state": ["The learned potential PET-OMat, first guess at the structure, which DFT may not use (15 atoms): 10 s on 4 vCPUs (AMD EPYC).", "r²SCAN+U single point, 8 runs (15 atoms, 60 k-points): from 12 s (light settings) to 36 s (spin-polarised) on 4 vCPUs (AMD EPYC), summing to 3.2 min.", "r²SCAN+U single point, 15 runs (spin-polarised): from 7 s (15 atoms, 72 k-points, light settings) to 55 s (30 atoms, 120 k-points) on 16 vCPUs (AMD EPYC), summing to 4.3 min.", "r²SCAN+U search for the lowest filling of the orbitals, 2 runs (spin-polarised, light settings): 29 s (15 atoms, 18 k-points) and 36 s (30 atoms, 8 k-points) on 4 vCPUs (AMD EPYC).", "r²SCAN+U relaxation (15 atoms, 60 k-points, spin-polarised, 8 steps): 17 s on 16 vCPUs (AMD EPYC).", "r²SCAN+U single point with band energies, 4 runs (30 atoms, spin-polarised): from 14 s (20 k-points, bands at 14 k-points) to 82 s (120 k-points, bands at 132 k-points) on 16 vCPUs (AMD EPYC), summing to 3.0 min.", "r²SCAN+U+SOC single point with band energies (30 atoms, 20 k-points, bands at 14 k-points): 52 s on 16 vCPUs (AMD EPYC).", "Together these used 2.6 vCPU-hours."]}}